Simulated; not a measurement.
{"formula": "C3H10N9NaO5", "space_group": "Pc", "property": "band gap under pressure", "method": {"name": "r²SCAN+rVV10, from cells of slightly less and more volume with the shape and atoms relaxed, at 0 K", "program": "dft", "known_error": "In our tests of r²SCAN on nine mostly stiff crystals without moments, the gap's dE/d ln V was on average 1.0 eV from the measured one and its dE/dP 7 meV per GPa, though a soft crystal's error per GPa can be many times that."}, "notes": ["Its molecules, chains or layers are only weakly bound to one another, so the modulus, and any slope per GPa, is rough.", "The remaining notes are on the crystal's structure and ground state.", "The gap in r²SCAN+rVV10 is typically 20 to 30% too narrow, by our tests."], "caution": "Some of these results are doubtful; see the notes after them.", "values": {"gap_slope_with_pressure_meV_per_GPa": -70.1, "gap_slope_with_log_volume_eV": 1.61, "least_direct_gap_slope_with_log_volume_eV": 0.63, "hydrostatic_bulk_modulus_GPa": 22.9}, "structure": {"cell": {"a": 11.634, "b": 3.438, "c": 15.037, "beta": 121.76}, "sites": [["Na", "2a", -0.0013, 0.0576, -0.0014], ["C", "2a", 0.3614, 0.247, 0.215], ["C", "2a", 0.4329, 0.3126, 0.1603], ["C", "2a", 0.5751, 0.209, 0.2104], ["O", "2a", 0.0035, 0.264, 0.749], ["O", "2a", 0.0779, 0.4236, 0.4384], ["O", "2a", 0.4331, 0.4777, 0.5213], ["O", "2a", 0.6393, 0.2953, 0.9782], ["O", "2a", 0.9026, 0.4532, 0.5469], ["N", "2a", 0.2086, 0.8846, 0.746], ["N", "2a", 0.2334, 0.1208, 0.1693], ["N", "2a", 0.3156, 0.7679, 0.8331], ["N", "2a", 0.3625, 0.4629, 0.0678], ["N", "2a", 0.4143, 0.3171, 0.3167], ["N", "2a", 0.6505, 0.1979, 0.1663], ["N", "2a", 0.6538, 0.0939, 0.3095], ["N", "2a", 0.7737, 0.0755, 0.2378], ["N", "2a", 0.7748, 0.0149, 0.3234], ["H", "2a", 0.0568, 0.4811, 0.8699], ["H", "2a", 0.0757, 0.1032, 0.7512], ["H", "2a", 0.1755, 0.4543, 0.4849], ["H", "2a", 0.3679, 0.3623, 0.4488], ["H", "2a", 0.5617, 0.4457, 0.9231], ["H", "2a", 0.6446, 0.0814, 0.938], ["H", "2a", 0.627, 0.2455, 0.09], ["H", "2a", 0.807, 0.4875, 0.0167], ["H", "2a", 0.9375, 0.4143, 0.6217], ["H", "2a", 0.9345, 0.0845, 0.7422]], "relaxed_in": "r²SCAN+rVV10", "starting_structure": "a measured one from the Crystallography Open Database"}, "ground_state": {"method": "r²SCAN+rVV10", "program": "dft", "energy_above_hull_meV_per_atom": 256, "band_gap_eV": 3.15, "magnetic_order": "none"}, "notes_on_the_results": {"notes": ["With 2% less and more volume (steps of 0.02 in ln V), and the shape and atoms relaxed, the pressure changes by +0.49 and −0.43 GPa, which is a bulk modulus of 22.9 GPa. Each 1% of volume changes a by 0.18%, b by 0.72% and c by 0.10%, and the angles too.", "The r²SCAN+rVV10 gap changes by −34 meV when squeezed and by +31 meV when stretched, so dE/d ln V is 1.61 eV and dE/dP is −70.1 meV per GPa.", "The least direct gap changes by −13 meV when squeezed and by +12 meV when stretched, so its dE/d ln V is 0.63 eV and its dE/dP is −27.7 meV per GPa.", "A slope of under 1 eV in the volume is within the method's error, so even its sign is unsure.", "The remaining notes are on the crystal's structure and ground state.", "Its volume ends 5% smaller than in the measured structure from which it began. The calculation leaves out thermal and zero-point expansion."]}, "run_times": {"this_property": ["r²SCAN+rVV10 relaxation in a fixed cell, 9 runs (56 atoms, 72 k-points): from 30 s (1 step) to 2.1 min (10 steps) on 16 vCPUs (AMD EPYC), summing to 13 min.", "r²SCAN+rVV10 single point with band energies, 3 runs (56 atoms, 24 k-points, bands at 53 k-points): 32 to 34 s each on 16 vCPUs (AMD EPYC), summing to 1.7 min.", "Together these used 3.9 vCPU-hours."]}}